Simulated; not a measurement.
{"formula": "Sr2Pt3ZnAl4", "space_group": "P-4m2", "property": "plasma frequency and Fermi velocity", "method": {"name": "r²SCAN", "program": "The DFT code and BoltzTraP2 26.3.1", "known_error": "In our tests on 28 metals, its plasma frequencies missed the measured ones by 13% in the median and were mostly too high, most of all in the magnets Fe and FeSn, at 1.7 and 2.6 times the measured."}, "notes": ["BoltzTraP2 interpolated the bands from 660 irreducible k-points. The sums over the Fermi surface are at 300 K, without spin–orbit coupling. The plasma frequency is Drude's, unscreened. All electrons are taken to have one mean free path λ, which isn't calculated. Correlations that make electrons heavier are left out."], "values": {"plasma_frequency_eV": 4.68, "rms_fermi_velocity_1e5_m_per_s": 5.71, "resistivity_times_mean_free_path_1e-16_ohm_m2": 13.6, "lowest_plasma_frequency_eV": 3.23, "highest_plasma_frequency_eV": 5.26, "resistivity_times_mean_free_path_along_best_axis_1e-16_ohm_m2": 10.7, "resistivity_times_mean_free_path_along_worst_axis_1e-16_ohm_m2": 30.3}, "structure": {"cell": {"a": 4.374, "c": 10.4}, "sites": [["Sr", "2g", 0, 0.5, 0.2465], ["Pt", "1a", 0, 0, 0], ["Pt", "2g", 0, 0.5, 0.6272], ["Zn", "1b", 0.5, 0.5, 0], ["Al", "1c", 0.5, 0.5, 0.5], ["Al", "1d", 0, 0, 0.5], ["Al", "2g", 0, 0.5, 0.8732]], "relaxed_in": "r²SCAN", "starting_structure": "a calculated one from the Alexandria database"}, "ground_state": {"method": "r²SCAN", "program": "dft", "energy_above_hull_meV_per_atom": 37, "magnetic_order": "none"}, "notes_on_the_results": {"notes": ["The plasma frequency is 5.26 eV in the ab plane and 3.23 along c, with a root mean square of 4.68. On their own k-mesh, these sums have 0.51 states per eV and atom at the Fermi level.", "The resistivity times λ is 10.7 × 10⁻¹⁶ Ω m² in the ab plane and 30.3 along c, with a harmonic mean of 13.6."]}, "run_times": {"this_property": ["r²SCAN single point with band energies (10 atoms, 256 k-points, bands at 50 k-points): 16 s on 4 vCPUs (AMD EPYC).", "r²SCAN single point with band energies, 6 runs (10 atoms, 256 k-points): from 12 s (bands at 115 k-points) to 24 s (bands at 660 k-points) on 16 vCPUs (AMD EPYC), summing to 1.9 min.", "BoltzTraP2, band interpolation and Boltzmann transport, 4 runs (10 atoms, 8 bands): from 5 s (115 irreducible k-points) to 11 s (660 irreducible k-points) on 4 vCPUs (AMD EPYC), summing to 32 s.", "Together these used 33 vCPU-minutes."]}}